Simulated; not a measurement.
{"formula": "VSF3", "space_group": "P2_1/c", "property": "relaxed structure and formation energy", "method": {"name": "r²SCAN+U (U = 1 eV on V)", "program": "dft", "known_error": "On oxides and halides with a U in our tests, it missed measured formation enthalpies by 0.03 eV per atom and volumes by 1% on average. Its competing phases and elements may have used any of our builds. Put on one zero, their energies agreed within 0.13 meV per atom in nine of ten, but about one magnetic run in fifty ended in another state."}, "notes": ["The hull is built from a list of measured and predicted phases of these elements, in the same method. Most of those were relaxed by a learned potential and then loosely by DFT, which in a few left the potential's cell as it was.", "The energies of the metals with a U, and of O₂, F₂ and Cl₂, each have a shift that is fitted to measured formation enthalpies.", "In our tests on fluorides of Cr and Co, the method favoured the metal's higher valence by about 0.2 eV per metal atom, which bears on the energy above the hull.", "A label such as F1 counts that element's sites, in the structure's order.", "The formation energy is relative to V's fitted energy, orthorhombic S₈ and F₂'s fitted energy.", "Our list of phases has no other structure of this formula, so none was compared.", "In our tests on five chlorides and bromides, the gap in r²SCAN with a U was up to 1.5 eV too narrow. We have tested no fluoride, whose gap may be several eV too narrow.", "r²SCAN+U can choose the wrong magnetic order, or give one to a crystal that really has none."], "caution": "Some of these results are doubtful; see the notes after them.", "values": {"formation_energy_eV_per_atom": -2.278, "energy_above_hull_meV_per_atom": 275, "band_gap_eV": 1.02, "gap_is_direct": true, "least_direct_gap_eV": 1.02, "density_g_per_cm3": 3.15, "volume_Å3_per_atom": 14.78, "magnetic_order": "antiferromagnetic", "kind_of_order_is_decided_in_this_method": true, "net_moment_μB_per_formula_unit": 0.0, "dimensions_of_bonding": 3, "is_polar": false, "nearest_neighbours_Å": {"V–F": 1.8, "S–S": 1.9}, "neighbours": {"V": "5 F at 1.80 to 2.04 Å and 1 S at 2.53 Å [VF₅S octahedron, uneven bonds, angles 71 to 100°]", "S": "1 S at 1.90 Å and 1 V at 2.53 Å (S–S–V 104°)", "F1": "2 V at 1.89 and 2.04 Å (157° apart)", "F2": "2 V at 1.99 and 2.01 Å (109° apart)", "F3": "1 V at 1.80 Å"}, "shortest_distances_of_other_pairs_Å": {"V–V": 3.26}, "lowest_mixture_of_other_formulas": [{"formula": "VF3", "space_group": "R-3c", "share_of_atoms": 0.8, "formation_energy_eV_per_atom": -3.192}, {"formula": "S", "share_of_atoms": 0.2}], "energy_above_that_mixture_meV_per_atom": 275}, "structure": {"cell": {"a": 6.024, "b": 5.173, "c": 9.86, "beta": 105.87}, "sites": [["V", "4e", 0.1365, 0.1208, 0.393], ["S", "4e", 0.4147, 0.077, 0.0576], ["F", "4e", 0.0645, 0.1033, 0.7629], ["F", "4e", 0.1306, 0.6713, 0.0269], ["F", "4e", 0.3846, -0.0065, 0.3477]], "relaxed_in": "r²SCAN+U (U = 1 eV on V)", "before_relaxation": {"source": "a calculated one from the Open Quantum Materials Database", "space_group": "P2_1/c", "cell": {"a": 5.156, "b": 5.211, "c": 9.493, "beta": 93.65}, "sites": [["V", "4e", 0.1674, 0.1135, 0.3775], ["S", "4e", 0.3399, 0.0912, 0.0241], ["F", "4e", 0.0227, 0.1831, 0.7352], ["F", "4e", 0.1684, 0.6338, 0.0289], ["F", "4e", 0.4527, 0.0003, 0.307]]}}, "notes_on_the_results": {"notes": ["DFT reaches this structure both by itself and after a learned potential has taken the relaxation's first steps. No distortion of lower symmetry was looked for, except any that an order of spins or orbitals brings, so the crystal may be unstable against one.", "The crystal's relaxation moved far from the starting structure.", "Through its 1 S and 5 F, V shares an edge with 1 V, and corners with 2 V (V–F–V 157°).", "Occupations of the d shells' natural orbitals, out of 1 for each spin, with U = 1 eV on V: V, majority 0.99, 0.92, 0.24, 0.21, 0.15 and minority 0.20, 0.18, 0.11, 0.08, 0.06.", "The electrons with a U may settle in several states, and this is the lowest that a search found in this cell.", "The band gap is direct, at a point near k = (0, 0.43, 0). The valence bands are as high at the zone-boundary point k = (0.5, 0.5, 0), to within 0.01 eV. Here k is in the reciprocal axes of the conventional cell."]}, "run_times": {"relaxation_and_ground_state": ["The learned potential PET-OMat, first guess at the structure, which DFT may not use (20 atoms): 13 s on 4 vCPUs (Intel Xeon).", "r²SCAN+U single point, 7 runs (20 atoms): from 16 s (72 k-points, light settings) to 28 s (36 k-points, spin-polarised) on 4 vCPUs (AMD EPYC), summing to 2.8 min.", "r²SCAN+U single point, 24 runs (spin-polarised): from 12 s (20 atoms, 72 k-points, light settings) to 42 s (40 atoms, 60 k-points, light settings) on 16 vCPUs (AMD EPYC), summing to 8.3 min.", "r²SCAN+U search for the lowest filling of the orbitals, 3 runs (20 atoms, 12 k-points, spin-polarised, light settings): 31 s to 3.5 min each on 4 vCPUs (AMD EPYC), summing to 5.8 min.", "r²SCAN+U relaxation, 6 runs (20 atoms): from 12 s (54 k-points, 4 steps) to 52 s (40 k-points, spin-polarised, 15 steps) on 16 vCPUs (AMD EPYC), summing to 3.2 min.", "r²SCAN+U single point with band energies, 2 runs (20 atoms, 120 k-points, spin-polarised): 41 s (bands at 32 k-points) and 54 s (bands at 95 k-points) on 16 vCPUs (AMD EPYC).", "Together these used 4.1 vCPU-hours."]}}